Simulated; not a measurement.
{"formula": "TiIrSe4", "space_group": "C2/m", "property": "electric field gradients and quadrupole couplings", "method": {"name": "r²SCAN+rVV10", "program": "dft", "known_error": "These runs use's own PAW data, which differ from the ground state's."}, "notes": ["The gradients are for atoms at rest. Vzz is the tensor's principal value of largest size. A coupling is the size of eQVzz/h, for the isotope's tabulated quadrupole moment Q (Stone, IAEA, INDC(NDS)-0833, 2021). A site's number counts its element's sites in the structure's order.", "Spin–orbit coupling is left out, which can move the gradients at and beside Ir. In our tests it moved some heavy elements' by next to nothing, and Bi's in Bi₂Se₃ by over half."], "caution": "Some of these results are doubtful; see the notes after them.", "values": {"sites": {"Ti": {"Vzz_1e21_V_per_m2": -4.04, "asymmetry": 0.69, "isotope": "49Ti", "quadrupole_coupling_size_MHz": 24.1, "highest_NQR_line_MHz": 4.91}, "Ir": {"Vzz_1e21_V_per_m2": 14.6, "asymmetry": 0.08, "Vzz_axis": "along c", "isotope": "191Ir", "quadrupole_coupling_size_MHz": 288, "highest_NQR_line_MHz": 144}, "Se1": {"Vzz_1e21_V_per_m2": -18.0, "asymmetry": 0.19}, "Se2": {"Vzz_1e21_V_per_m2": 22.5, "asymmetry": 0.02}}}, "structure": {"cell": {"a": 13.328, "b": 3.6, "c": 5.78, "beta": 113.37}, "sites": [["Ti", "2a", 0, 0, 0], ["Ir", "2d", 0, 0.5, 0.5], ["Se", "4i", 0.1236, 0, 0.4638], ["Se", "4i", 0.373, 0, 0.0415]], "relaxed_in": "r²SCAN+rVV10", "starting_structure": "a calculated one from the Alexandria database"}, "ground_state": {"method": "r²SCAN+rVV10", "program": "dft", "energy_above_hull_meV_per_atom": 85, "magnetic_order": "none"}, "notes_on_the_results": {"notes": ["By Löwdin's projections in the DFT code, Ir's d orbitals hold 7.87 electrons, and dxy + dx²−y² − (dxz + dyz)/2 − dz² is +0.05, with z along the axis of Vzz. These counts move charge from anions to cations, so they compare only between sites with like neighbours, and to about 0.03 electron. A positive imbalance makes Vzz more positive, but uneven p orbitals, which aren't counted, often outweigh it.", "The gradient at Ir is less sure than the known error says.", "At Ti, Se1 and Se2, a coarser mesh of k-points may change the gradient by up to a quarter, or by 0.04 × 10²¹ V/m² where it is small."]}, "run_times": {"this_property": ["r²SCAN+rVV10 single point with electric field gradients (6 atoms, 3,136 k-points): 56 s on 16 vCPUs (Intel Xeon).", "r²SCAN+rVV10 single point with electric field gradients on a coarser k-mesh as a check (6 atoms, 1,536 k-points): 2.5 min on 4 vCPUs (Intel Xeon).", "r²SCAN+rVV10 single point (6 atoms, 768 k-points): 15 s on 16 vCPUs (AMD EPYC).", "Together these used 29 vCPU-minutes."]}}